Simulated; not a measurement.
{"formula": "SrAg2SiSe2S2", "space_group": "C2", "property": "band gap under pressure", "method": {"name": "r²SCAN, from cells of slightly less and more volume with the shape and atoms relaxed, at 0 K", "program": "dft", "known_error": "In our tests of r²SCAN on nine mostly stiff crystals without moments, the gap's dE/d ln V was on average 1.0 eV from the measured one and its dE/dP 7 meV per GPa, though a soft crystal's error per GPa can be many times that."}, "notes": ["The remaining notes are on the crystal's structure and ground state.", "r²SCAN puts Cu's and Ag's filled d levels too high, so such a compound's gap is typically 0.6 to 1.1 eV too narrow, and can close."], "values": {"gap_slope_with_pressure_meV_per_GPa": -33.9, "gap_slope_with_log_volume_eV": 1.41, "least_direct_gap_slope_with_log_volume_eV": 2.02, "hydrostatic_bulk_modulus_GPa": 41.7}, "structure": {"cell": {"a": 10.352, "b": 6.9, "c": 7.039, "beta": 131.32}, "sites": [["Ag", "4c", 0.1958, 0, 0.6815], ["Sr", "2a", 0, 1.0045, 0], ["Si", "2b", 0, 0.4922, 0.5], ["Se", "4c", 0.1583, 0.6876, 0.849], ["S", "4c", 0.1621, 0.3183, 0.4833]], "relaxed_in": "r²SCAN", "starting_structure": "a calculated one from the Open Quantum Materials Database"}, "ground_state": {"method": "r²SCAN", "program": "dft", "energy_above_hull_meV_per_atom": 22, "band_gap_eV": 0.86, "magnetic_order": "none"}, "notes_on_the_results": {"notes": ["With 2% less and more volume (steps of 0.02 in ln V), and the shape and atoms relaxed, the pressure changes by +0.90 and −0.77 GPa, which is a bulk modulus of 41.7 GPa. Each 1% of volume changes a by 0.41%, b by 0.03% and c by 0.57%, and the angles too.", "The r²SCAN gap changes by −25 meV when squeezed and by +31 meV when stretched, so dE/d ln V is 1.41 eV and dE/dP is −33.9 meV per GPa.", "The least direct gap changes by −38 meV when squeezed and by +43 meV when stretched, so its dE/d ln V is 2.02 eV and its dE/dP is −48.5 meV per GPa."]}, "run_times": {"this_property": ["r²SCAN relaxation in a fixed cell, 9 runs (8 atoms, 192 k-points): from 14 s (3 steps) to 25 s (5 steps) on 16 vCPUs (AMD EPYC), summing to 2.8 min.", "r²SCAN single point with band energies, 3 runs (8 atoms, 5×5×5 k-mesh): from 23 s to 24 s (both of those: bands at 59 k-points) on 4 vCPUs (AMD EPYC), summing to 71 s.", "Together these used 50 vCPU-minutes."]}}